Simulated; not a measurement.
{"formula": "Hf", "space_group": "P6_3/mmc", "property": "relaxed structure and ground state", "method": {"name": "SCAN", "program": "VASP 6.6.1", "in_general": "The crystal is relaxed with density functional theory in VASP, a plane-wave PAW code, using SCAN, a meta-GGA functional, with spin. DFT starts from a learned potential's guess (PET-MAD or PET-OMat) where that lies near the starting structure, and from the starting structure too where the guess goes far. A few collinear magnetic orders are tried wherever a moment survives, and the relaxation keeps the starting symmetry unless such an order lowers it. All this is at 0 K, for perfectly ordered crystals, without zero-point energy, spin–orbit coupling, a Hubbard U or long-range dispersion forces. VASP gives the energies, forces and stresses, and our own optimiser moves the atoms and the cell, with the stress corrected for the finite cutoff."}, "values": {"volume_Å3_per_atom": 21.51, "density_g_per_cm3": 13.78, "formation_energy_eV_per_atom": 0.0, "band_gap_eV": 0.0, "magnetic_order": "none"}, "structure": {"cell": {"a": 3.158, "c": 4.979}, "sites": [["Hf", "2c", "1/3", "2/3", 0.25]], "relaxed_in": "SCAN", "starting_structure": "a measured one from the Crystallography Open Database", "before_relaxation": {"space_group": "P6_3/mmc", "cell": {"a": 3.196, "c": 5.051}, "sites": [["Hf", "2c", "1/3", "2/3", 0.25]]}}, "measured": ["Measured at an unlisted temperature: a = 3.196 Å and c = 5.051 Å (Russell, Journal of Applied Physics 24, 232, 1953; COD 1539076). The relaxed volume is 3.8% smaller."], "notes_on_the_results": {"notes": ["Relaxed Hf: space group P6_3/mmc, 2 atoms in the primitive cell, 21.51 Å³ per atom, 13.78 g/cm³", "Neighbours: Hf has 12 Hf (6 at 3.09 and 6 at 3.16 Å) [anticuboctahedron].", "Formation energy: 0.000 eV per atom, from hcp Hf (space group P6_3/mmc).", "Magnetism: no moments. No lower state came from starting with parallel spins. The first, coarse run had moments, which died in the relaxation.", "Band gap (SCAN): none, so it is a metal. The density of states at the Fermi level, averaged over about 0.1 eV, is 0.67 per eV per atom."]}, "run_times": {"this_calculation": ["VASP, SCAN single point, 3 runs (2 atoms, light settings): from 22 s (1,152 k-points) to 64 s (1,152 k-points, spin-polarised) on 4 vCPUs (Intel Xeon), summing to 2.1 min.", "The learned potential PET-OMat, finite-difference Hessian to precondition DFT's relaxation, 3 runs (2 atoms): 7 to 9 s each on 4 vCPUs (AMD EPYC), summing to 24 s.", "VASP, SCAN relaxation, 3 runs (2 atoms): from 2.0 min (3,179 k-points, 4 steps) to 2.4 min (1,352 k-points, spin-polarised, 3 steps) on 16 vCPUs, summing to 6.6 min.", "VASP, SCAN single point with band energies (2 atoms, 1,176 k-points, bands at 222 k-points): 1.8 min on 4 vCPUs (AMD EPYC).", "Together these used 2.1 vCPU-hours."]}}